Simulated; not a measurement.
{"formula": "CaYRh6B4", "space_group": "Pmmm", "property": "relaxed structure and formation energy", "method": {"name": "r²SCAN", "program": "dft", "known_error": "On alloys and other crystals with few anions or none in our tests, it missed measured formation enthalpies by 0.05 eV per atom and volumes by 1.5% on average. Its competing phases and elements may have used any of our builds. Put on one zero, their energies agreed within 0.13 meV per atom in nine of ten, but about one magnetic run in fifty ended in another state."}, "notes": ["A learned potential took the relaxation's first steps, and DFT finished it. No distortion of lower symmetry was looked for, except any that an order of spins or orbitals brings, so the crystal may be unstable against one.", "The hull is built from a list of measured and predicted phases of these elements, in the same method. Most of those were relaxed by a learned potential and then loosely by DFT, which in a few left the potential's cell as it was.", "In our tests the cohesive energies of 22 transition metals missed by 0.4 eV per atom on average, and a compound carries its elements' errors in proportion.", "The states at the Fermi level are averaged over about 0.1 eV.", "A label such as Rh1 counts that element's sites, in the structure's order.", "Our list of phases has no other structure of this formula, so none was compared."], "caution": "Some of these results are doubtful; see the notes after them.", "structure": {"cell": {"a": 2.941, "b": 5.541, "c": 9.598}, "sites": [["Ca", "1a", 0, 0, 0], ["Y", "1g", 0, 0.5, 0.5], ["Rh", "1d", 0.5, 0, 0.5], ["Rh", "1f", 0.5, 0.5, 0], ["Rh", "4v", 0.5, 0.2522, 0.2529], ["B", "2q", 0, 0, 0.3322], ["B", "2r", 0, 0.5, 0.1655]], "relaxed_in": "r²SCAN", "before_relaxation": {"source": "a calculated one, made by putting other elements into a structure from the Materials Project or the Crystallography Open Database and relaxing it with the learned potential PET-OMat", "space_group": "Pmmm", "cell": {"a": 2.982, "b": 5.546, "c": 9.603}, "sites": [["Ca", "1a", 0, 0, 0], ["Y", "1g", 0, 0.5, 0.5], ["Rh", "1d", 0.5, 0, 0.5], ["Rh", "1f", 0.5, 0.5, 0], ["Rh", "4v", 0.5, 0.2524, 0.2532], ["B", "2q", 0, 0, 0.3328], ["B", "2r", 0, 0.5, 0.1661]]}}, "values": {"formation_energy_eV_per_atom": -0.716, "energy_above_hull_meV_per_atom": 16, "cohesive_energy_eV_per_atom": 6.02, "band_gap_eV": 0.0, "states_at_fermi_level_per_eV_per_atom": 0.36, "unenhanced_sommerfeld_coefficient_mJ_per_K2_per_mol_of_atoms": 0.86, "density_g_per_cm3": 8.38, "volume_Å3_per_atom": 13.04, "magnetic_order": "ferromagnetic", "kind_of_order_is_decided_in_this_method": false, "net_moment_μB_per_formula_unit": 0.21, "dimensions_of_bonding": 3, "is_polar": false, "nearest_neighbours_Å": {"Rh–B": 2.16, "Ca–Ca": 2.94, "Y–Y": 2.94}, "neighbours": {"Ca": "2 Ca at 2.94 Å, 12 Rh (4 at 3.14 and 8 at 3.16 Å) and 6 B at 3.19 Å", "Y": "2 Y at 2.94 Å, 12 Rh (8 at 3.11 and 4 at 3.14 Å) and 6 B (4 at 3.20 and 2 at 3.21 Å)", "Rh1": "4 B at 2.18 Å, 6 Rh (4 at 2.75 and 2 at 2.94 Å) and 4 Y at 3.14 Å", "Rh2": "4 B at 2.16 Å, 6 Rh (4 at 2.79 and 2 at 2.94 Å) and 4 Ca at 3.14 Å", "Rh3": "4 B (2 at 2.17 and 2 at 2.18 Å), 6 Rh (2 at 2.75, 2 at 2.79 and 2 at 2.94 Å), 2 Y at 3.11 Å and 2 Ca at 3.16 Å", "B1": "6 Rh (4 at 2.17 and 2 at 2.18 Å), 1 Ca at 3.19 Å and 2 Y at 3.20 Å", "B2": "6 Rh (2 at 2.16 and 4 at 2.18 Å), 2 Ca at 3.19 Å and 1 Y at 3.21 Å"}, "lowest_mixture_of_other_formulas": [{"formula": "Ca7Rh20B14", "space_group": "Fmmm", "share_of_atoms": 0.488, "formation_energy_eV_per_atom": -0.693, "structure_is_from": "the Materials Project"}, {"formula": "Y3Rh8B6", "space_group": "Fmmm", "share_of_atoms": 0.265, "formation_energy_eV_per_atom": -0.787, "structure_is_from": "our own calculations"}, {"formula": "Y2Rh9B6", "space_group": "P6/mmm", "share_of_atoms": 0.156, "formation_energy_eV_per_atom": -0.702, "structure_is_from": "the Materials Project"}, {"formula": "YRh3B", "space_group": "Pm-3m", "share_of_atoms": 0.092, "formation_energy_eV_per_atom": -0.828, "structure_is_from": "the Materials Project"}], "energy_above_that_mixture_meV_per_atom": 16}, "notes_on_the_results": {"notes": ["The formation energy is relative to fcc Ca, hcp Y (ferromagnetic in r²SCAN, unlike the real metal; the moments lower that metal by about 40 meV per Y atom), fcc Rh and α-rhombohedral B.", "The magnetic order is undecided, since no order with opposed spins was tried. DFT often gives a metal weak moments that the real one lacks, so this one's may not be real."]}, "run_times": {"relaxation_and_ground_state": ["The learned potential PET-MAD, first guess at the structure, which DFT may not use (12 atoms): 12 s on 4 vCPUs (AMD EPYC).", "r²SCAN single point, 5 runs (12 atoms): from 11 s (210 k-points, light settings) to 23 s (560 k-points) on 4 vCPUs (AMD EPYC), summing to 88 s.", "r²SCAN single point (12 atoms, 560 k-points, spin-polarised): 17 s on 16 vCPUs (AMD EPYC).", "r²SCAN relaxation, 3 runs (12 atoms): from 12 s (240 k-points, 7 steps) to 22 s (240 k-points, spin-polarised, 7 steps) on 16 vCPUs (AMD EPYC), summing to 54 s.", "r²SCAN single point with band energies (12 atoms, 560 k-points, bands at 251 k-points, spin-polarised): 21 s on 16 vCPUs (AMD EPYC).", "Together these used 31 vCPU-minutes."]}}